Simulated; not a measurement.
{"formula": "CaZnOS", "space_group": "P6_3mc", "property": "Seebeck coefficient against doping and temperature", "of": {"carriers": "electrons"}, "method": {"name": "Boltzmann equation at a constant relaxation time, on HSE06's bands with spin–orbit coupling", "program": "The DFT code and BoltzTraP2 26.3.1", "known_error": "In our only tests with gaps over 1 eV in r²SCAN, on three oxides and TiCoSb, whose gaps reach 2.2 eV, it fell short of all 14 measured coefficients, typically by a third. Our tests had bands that were fitted to HSE06's levels at fewer k-points. Our checks add no k-points between the lines that a note describes, so a value can occasionally be off by several times what they show, above all where many bands cross near an edge, as in a supercell."}, "notes": ["Each mass is that of one parabolic band with as many electrons and the same conductivity or Seebeck coefficient.", "The values without an axis are for grains of all orientations side by side.", "While one sign of carrier conducts, the coefficient depends on how the relaxation time changes with energy, and not on its length. The second set of values has scattering in proportion to the density of states, which in doped crystals missed measurements by more, nearly always falling short, and sometimes had the wrong sign.", "The highest power factor is sought among the dopings of 10¹⁷ to 10²¹ per cm³ that give the coefficient the carriers' own sign, and leave the Fermi level within 0.5 eV of the gap.", "Doping only moves the Fermi level in the static crystal's bands, which is crude at 10²¹ per cm³. Phonon drag and polarons are left out, and whether the crystal can be so doped or so heated isn't calculated.", "The remaining notes are on the crystal's structure and ground state.", "The gap in r²SCAN is typically 20 to 30% too narrow, by our tests."], "caution": "Some of these results are doubtful; see the notes after them.", "structure": {"cell": {"a": 3.75, "c": 11.333}, "sites": [["Ca", "2b", "1/3", "2/3", 0], ["Zn", "2a", 0, 0, 0.229], ["O", "2a", 0, 0, 0.0616], ["S", "2b", "1/3", "2/3", 0.3107]], "relaxed_in": "r²SCAN", "starting_structure": "a calculated one from the Materials Project"}, "values": {"net_doping_per_cm3": [1e+18, 1e+19, 1e+20, 1e+21], "seebeck_coefficient_microvolt_per_K": {"300 K": [-331, -150, -41, null], "600 K": [-421, -230, -80, null], "900 K": [-476, -281, -115, null]}, "seebeck_coefficient_with_scattering_by_density_of_states_microvolt_per_K": {"300 K": [-285, -111, -21, null], "600 K": [-371, -182, -44, null], "900 K": [-422, -228, -67, null]}, "seebeck_coefficient_by_axis_microvolt_per_K": {"a": {"300 K": [-331, -150, -41, null], "600 K": [-421, -230, -80, null], "900 K": [-476, -282, -116, null]}, "c": {"300 K": [-331, -150, -41, null], "600 K": [-421, -229, -78, null], "900 K": [-474, -280, -111, null]}}, "conductivity_over_relaxation_time_1e18_per_ohm_m_s": {"300 K": [0.098, 0.97, 8.5, null], "600 K": [0.094, 0.93, 8.3, null], "900 K": [0.089, 0.89, 8.1, null]}, "conductivity_over_relaxation_time_by_axis_1e18_per_ohm_m_s": {"a": {"300 K": [0.11, 1.1, 9.4, null], "600 K": [0.1, 1.0, 9.2, null], "900 K": [0.099, 0.98, 8.9, null]}, "c": {"300 K": [0.079, 0.77, 6.7, null], "600 K": [0.075, 0.74, 6.6, null], "900 K": [0.071, 0.7, 6.3, null]}}, "fermi_level_above_the_conduction_band_bottom_eV": {"300 K": [-0.03, 0.05, 0.26, null], "600 K": [-0.12, 0.01, 0.25, null], "900 K": [-0.24, -0.05, 0.23, null]}, "conductivity_mass_in_electron_masses": {"300 K": [0.29, 0.29, 0.33, null], "600 K": [0.3, 0.3, 0.34, null], "900 K": [0.31, 0.32, 0.35, null]}, "seebeck_mass_in_electron_masses": {"300 K": [0.28, 0.28, 0.3, null], "600 K": [0.29, 0.29, 0.3, null], "900 K": [0.29, 0.29, 0.31, null]}, "highest_power_factor_over_relaxation_time_1e10_W_per_m_K2_s": {"300 K": 2.2, "600 K": 6.0, "900 K": 11}, "doping_at_that_power_factor_per_cm3": {"300 K": 1e+19, "600 K": 4e+19, "900 K": 7e+19}, "seebeck_coefficient_at_that_power_factor_microvolt_per_K": {"300 K": -134, "600 K": -135, "900 K": -135}, "gap_of_these_bands_eV": 4.02}, "ground_state": {"method": "r²SCAN", "program": "dft", "energy_above_hull_meV_per_atom": 5, "magnetic_order": "none"}, "notes_on_the_results": {"notes": ["HSE06's levels were calculated at every k-point. A rough fit to them, from r²SCAN's bands, served only to choose the first of those k-points.", "The bands have a gap of 4.02 eV, against a gap of 3.37 eV in r²SCAN with spin–orbit coupling.", "Within 0.3 eV of their bottom, the conduction bands have minima at Γ (one valley).", "The sums count the calculated bands' states within 1.2 eV of the band edges, with BoltzTraP2's limit on the Fermi function's argument (fd._FD_XMAX) set to 60. For the second set, our script finds the mean squared velocity at each energy in bins of 0.005 meV, on up to eight randomly shifted k-meshes.", "BoltzTraP2 interpolated the bands from 96 k-points that symmetry leaves distinct, and misses further points near the edges by about 3 meV. The crystal's lattice planes lie up to 11.3 Å apart, so each k-point near a band edge was put on a line of 16 across the zone, at right angles to those planes. As a check, the sums were repeated with lines of half as many, and with a Fourier series that is smoother from one line to the next, each time with other random shifts. That changes the given tables of Seebeck coefficients and conductivities by 2% or less, with a coefficient's size taken as at least 86 μV/K and at most 500.", "A null Seebeck coefficient at one doping is where the Fermi level would lie over 0.5 eV beyond the gap, which wasn't calculated."]}, "run_times": {"this_property": ["r²SCAN+SOC single point with band energies, 2 runs (8 atoms, 72 k-points): 14 s (bands at 27 k-points) and 16 s (bands at 42 k-points) on 16 vCPUs (AMD EPYC).", "r²SCAN+SOC single point with band energies, 2 runs (8 atoms, 72 k-points): 19 s (bands at 6 k-points) and 23 s (bands at 10 k-points) on 4 vCPUs (AMD EPYC).", "Gaussian-process model of a hybrid's correction to the bands, 3 runs: 1 s each on 4 vCPUs (Intel Xeon), summing to 3 s.", "HSE06+SOC single point with band energies, 4 runs (8 atoms, 50 k-points, light settings): from 75 s (bands at 10 k-points) to 13 min (bands at 75 k-points) on 16 vCPUs, summing to 25 min.", "BoltzTraP2, band interpolation and Boltzmann transport, 3 runs (8 atoms, 16 bands): from 22 s (72 irreducible k-points) to 29 s (96 irreducible k-points) on 4 vCPUs (AMD EPYC), summing to 76 s.", "BoltzTraP2, band interpolation and search for valleys (8 atoms, 16 bands, 55 irreducible k-points): 5 s on 4 vCPUs (AMD EPYC).", "Together these used 7.1 vCPU-hours."]}}